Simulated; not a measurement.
{"formula": "MnGa4", "space_group": "Im-3m", "property": "sound speeds, the Debye temperature, and rough estimates of the thermal conductivity", "method": {"name": "Christoffel's equation for sound, starting from the crystal as relaxed in revPBE+D3", "program": "dft", "run_in": "revPBE+D3", "by_quantity": ["Debye temperature, longitudinal speed of sound, transverse speed of sound: revPBE+D3, from the elastic constants"], "in_general": "The elastic constants, from strained cells in the ground state's own method, give the speeds and the Debye temperature. Cahill's model gives the conductivity of a glass, and Slack's formula a rough one for the crystal, with no scattering calculated and the anharmonicity guessed from Poisson's ratio. In our test on 51 measured crystals, with r²SCAN's elastic constants, Slack's was typically off by a factor of 2.6, either way. The ground state's own program gives the stresses. Our own scripts fit the elastic constants to them, and apply the published formulas."}, "values": {"longitudinal_sound_speed_of_a_polycrystal_in_km/s": 5.46, "shear_sound_speed_of_a_polycrystal_in_km/s": 3.32, "Debye_mean_of_the_sound_speeds_in_km/s": 3.66, "highest_sound_speed_in_any_direction_in_km/s": 5.56, "lowest_sound_speed_in_any_direction_in_km/s": 3.15, "acoustic_impedance_of_a_polycrystal_in_MRayl": 35.9, "Debye_temperature_from_the_elastic_constants_in_K": 425, "least_lattice_thermal_conductivity_at_300_K_by_Cahill's_model_in_W/(m_K)": 0.91, "lattice_thermal_conductivity_at_300_K_by_Slack's_formula_in_W/(m_K)": null}, "structure": {"cell": {"a": 5.526}, "sites": [["Mn", "2a", 0, 0, 0], ["Ga", "8c", 0.25, 0.25, 0.25]], "relaxed_in": "revPBE+D3", "starting_structure": "a calculated one from the Materials Project"}, "notes_on_the_results": {"notes": ["Sound, from the elastic constants by the DFT code's revPBE+D3: in a polycrystal 5.46 km/s lengthwise and 3.32 in shear, from a bulk modulus of 99.7 GPa, a shear modulus of 72.3 GPa and a density of 6.57 g/cm³. Its acoustic impedance is 35.9 MRayl.", "The three waves' speeds in km/s are 5.33, 3.43 and 3.43 along a. Over all directions they range from 3.15 to 5.56.", "Debye temperature: 425 K, from a mean speed of 3.66 km/s, which is over the single crystal's directions and weights the slowest waves most.", "Cahill's model gives 0.91 W/(m K) at 300 K for the conductivity that its lattice would have as a glass, which is roughly the least that it could have.", "In revPBE+D3 it is a metal, whose electrons carry and scatter heat, so Slack's estimate is left out."]}, "run_times": {"this_calculation": ["revPBE+D3 relaxation in a fixed cell for the elastic constants, 3 runs (10 atoms, 12×12×12 k-mesh, spin-polarised, 1 step): 11 to 79 s each on 16 vCPUs, summing to 2.8 min."]}}